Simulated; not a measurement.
{"formula": "RbAgZrTe2S", "space_group": "P2_1/m", "property": "relaxed structure and formation energy", "method": {"name": "r²SCAN+rVV10", "program": "dft"}, "notes": ["A learned potential took the relaxation's first steps, and DFT finished it. No distortion of lower symmetry was looked for, except any that an order of spins or orbitals brings, so the crystal may be unstable against one.", "The values with spin–orbit coupling rest on a further run, with no atom moved. All the others leave it out.", "The hull is built from a list of measured and predicted phases of these elements, in the same method. Most of those were relaxed by a learned potential and then loosely by DFT, which in a few left the potential's cell as it was.", "In our tests the cohesive energies of 22 transition metals missed by 0.4 eV per atom on average, and a compound carries its elements' errors in proportion.", "A label such as Te1 counts that element's sites, in the structure's order.", "Our list of phases has no other structure of this formula, so none was compared.", "r²SCAN+rVV10 puts Cu's and Ag's filled d levels too high, so such a compound's gap is typically 0.6 to 1.1 eV too narrow, and can close."], "caution": "Some of these results are doubtful; see the notes after them.", "values": {"formation_energy_eV_per_atom": -1.151, "energy_above_hull_meV_per_atom": 0, "cohesive_energy_eV_per_atom": 4.16, "band_gap_eV": 0.22, "gap_is_direct": false, "least_direct_gap_eV": 0.33, "density_g_per_cm3": 5.49, "volume_Å3_per_atom": 28.8, "magnetic_order": "none", "formation_energy_with_spin_orbit_eV_per_atom": -1.147, "band_gap_with_spin_orbit_eV": 0.19, "least_direct_gap_with_spin_orbit_eV": 0.3, "dimensions_of_bonding": 3, "is_polar": false, "nearest_neighbours_Å": {"Zr–S": 2.6, "Ag–Te": 2.75, "Rb–S": 3.42}, "neighbours": {"Rb": "2 S at 3.42 Å and 6 Te at 3.65 to 3.76 Å", "Ag": "4 Te (1 at 2.75, 2 at 2.83 and 1 at 2.91 Å), 2 Ag at 2.90 Å and 2 Zr at 3.41 Å [AgTe₄ tetrahedron, angles 92 to 119°]", "Zr": "3 S (1 at 2.60 and 2 at 2.62 Å), 3 Te (1 at 2.88 and 2 at 2.94 Å) and 2 Ag at 3.41 Å [ZrS₃Te₃ octahedron, angles 82 to 103°]", "Te1": "1 Ag at 2.75 Å, 2 Zr at 2.94 Å and 3 Rb (2 at 3.65 and 1 at 3.76 Å)", "Te2": "3 Ag (2 at 2.83 and 1 at 2.91 Å), 1 Zr at 2.88 Å and 3 Rb (2 at 3.67 and 1 at 3.74 Å)", "S": "3 Zr (1 at 2.60 and 2 at 2.62 Å) and 2 Rb at 3.42 Å"}, "shortest_distances_of_other_pairs_Å": {"Zr–Zr": 3.94}, "lowest_mixture_of_other_formulas": [{"formula": "Rb2Ag2ZrTe4", "space_group": "C222", "share_of_atoms": 0.398, "formation_energy_eV_per_atom": -0.893, "structure_is_from": "OQMD"}, {"formula": "RbZr4S8", "space_group": "R-3m", "share_of_atoms": 0.271, "formation_energy_eV_per_atom": -1.827, "structure_is_from": "Alexandria"}, {"formula": "RbAgZrTe3", "space_group": "Pnma", "share_of_atoms": 0.234, "formation_energy_eV_per_atom": -0.954, "structure_is_from": "OQMD"}, {"formula": "RbAg3Te2", "space_group": "C2/m", "share_of_atoms": 0.078, "formation_energy_eV_per_atom": -0.451, "structure_is_from": "the Materials Project"}, {"formula": "Rb2Te5", "space_group": "Cmcm", "share_of_atoms": 0.018, "formation_energy_eV_per_atom": -0.642, "structure_is_by_analogy": true}], "energy_above_that_mixture_meV_per_atom": -30}, "structure": {"cell": {"a": 8.819, "b": 4.076, "c": 10.367, "beta": 111.98}, "sites": [["Rb", "2e", 0.2304, 0.25, 0.2325], ["Ag", "2e", 0.426, 0.25, 0.8959], ["Zr", "2e", 0.8291, 0.25, 0.3552], ["Te", "2e", 0.4013, 0.25, 0.6234], ["Te", "2e", 0.774, 0.25, 0.0634], ["S", "2e", 0.977, 0.25, 0.6244]], "relaxed_in": "r²SCAN+rVV10", "before_relaxation": {"source": "a calculated one from the Open Quantum Materials Database", "space_group": "P2_1/m", "cell": {"a": 8.949, "b": 4.107, "c": 10.513, "beta": 112.36}, "sites": [["Rb", "2e", 0.2321, 0.25, 0.2326], ["Ag", "2e", 0.4245, 0.25, 0.8922], ["Zr", "2e", 0.8298, 0.25, 0.3559], ["Te", "2e", 0.3992, 0.25, 0.6212], ["Te", "2e", 0.7725, 0.25, 0.0648], ["S", "2e", 0.9784, 0.25, 0.6245]]}}, "notes_on_the_results": {"notes": ["With a gap as narrow as this crystal's, r²SCAN+rVV10 can put the wrong valley lowest, as it does in Ge.", "Through its 4 Te, Ag shares edges with 2 Ag and 2 Zr, and corners with 2 Ag (Ag–Te–Ag 92°) and 1 Zr. Through its 3 Te and 3 S, Zr shares edges with 2 Ag and 4 Zr, and a corner with 1 Ag. That count leaves out Rb.", "The formation energy is relative to bcc Rb, fcc Ag, ω-Zr (lower in r²SCAN+rVV10 than its usual form), trigonal Te and orthorhombic S₈.", "No moments survive from a start with parallel spins.", "The band gap is indirect, from Γ to the zone-boundary point k = (0, 0, 0.5). The least direct gap lies at Γ. Here k is in the reciprocal axes of the conventional cell.", "Spin–orbit coupling changes the gap by at most a third, and on average narrows the direct gaps by under a third of the least one, so the bands are taken not to be inverted by it."], "on_the_method": {"known_error": "On compounds with a large volume per atom in our tests, it missed measured formation enthalpies by 0.06 eV per atom and volumes by 1.7% on average. Its competing phases and elements may have used any of our builds. Put on one zero, their energies agreed within 0.13 meV per atom in nine of ten, but about one magnetic run in fifty ended in another state."}}, "run_times": {"relaxation_and_ground_state": ["The learned potential PET-MAD, first guess at the structure, which DFT may not use (12 atoms): 11 s on 4 vCPUs (AMD EPYC).", "r²SCAN+rVV10 single point, 4 runs (12 atoms): from 18 s (36 k-points, light settings) to 29 s (36 k-points, spin-polarised, light settings) on 4 vCPUs (Intel Xeon), summing to 94 s.", "r²SCAN+rVV10 single point, 2 runs (12 atoms): 14 s (120 k-points) and 15 s (144 k-points) on 16 vCPUs (Intel Xeon).", "r²SCAN+rVV10 relaxation (12 atoms, 60 k-points, 7 steps): 14 s on 16 vCPUs (Intel Xeon).", "r²SCAN+rVV10 single point with band energies, 4 runs (12 atoms, 72 k-points): from 11 s (bands at 10 k-points) to 14 s (bands at 20 k-points) on 16 vCPUs (Intel Xeon), summing to 51 s.", "r²SCAN+rVV10+SOC single point with band energies, 2 runs (12 atoms, 36 k-points): 17 s (with a search for the band edges over many further k-points) and 23 s (bands at 12 k-points) on 16 vCPUs (Intel Xeon).", "Together these used 43 vCPU-minutes."]}}